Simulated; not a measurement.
{"formula": "K2Au2PaTe4", "space_group": "C2/m", "property": "magnetic ground state among collinear orders", "method": {"name": "r²SCAN+rVV10", "program": "dft", "known_error": "On compounds of Ce, Yb and the actinides in our tests, it told rightly whether a magnet has a net moment or is an antiferromagnet in 29 of 41, and gave moments to 30 of 43 that have no magnetic order. Its competing phases and elements may have used any of our builds. Put on one zero, their energies agreed within 0.13 meV per atom in nine of ten, but about one magnetic run in fifty ended in another state."}, "notes": ["The moments are spins alone, and a site's is that within a sphere whose radius is about 0.4 of its atom's shortest bond.", "The values with spin–orbit coupling rest on a further run, with no atom moved and the spins started along c. All the others leave it out.", "Few compounds of Pa have been made, so a missing competing phase is likelier than usual.", "A partly filled 5f shell has several states in r²SCAN, and a calculation can end in one that is up to 0.1 eV per atom above the lowest, with another gap and another ranking of the magnetic orders.", "The moments on protactinium are the spins alone, without the orbital moment, which opposes the spin and is usually as large or larger. The real moments on protactinium, and their order, may be quite different, or they may vanish.", "With moments on an open 5f shell, the gap in r²SCAN+rVV10 was typically one to two thirds of HSE06's in our tests, both without spin–orbit coupling, which may narrow them.", "With spin–orbit coupling a gap in r²SCAN+rVV10 is usually too narrow, so it needn't be nearer the real one than the gap without."], "caution": "Some of these results are doubtful; see the notes after them.", "values": {"magnetic_order": "antiferromagnetic", "kind_of_order_is_decided_in_this_method": true, "net_moment_μB_per_formula_unit": 0.0, "site_moments_μB": {"Pa": [1.04, -1.04]}, "with_spin_orbit": {"sizes_of_spin_moments_μB": {"Pa": 0.94}}, "without_it_on_the_same_k_points": {"sizes_of_spin_moments_μB": {"Pa": 1.04}}, "list_of_orders": [{"order": "the ground state's order (spins opposed in all of the Pa–Pa pairs at 4.55 Å, all at 8.16 Å and half at 8.75 Å)", "energy_meV_per_magnetic_atom": -118}, {"order": "spins opposed in all of the Pa–Pa pairs at 4.55 Å, none at 8.16 Å and half at 8.75 Å", "energy_meV_per_magnetic_atom": -118}, {"order": "spins opposed in none of the Pa–Pa pairs at 4.55 Å, all at 8.16 Å and all at 8.75 Å", "energy_meV_per_magnetic_atom": -112}, {"order": "spins opposed in none of the Pa–Pa pairs at 4.55 Å, all at 8.16 Å and none at 8.75 Å", "energy_meV_per_magnetic_atom": -112}, {"order": "parallel spins", "energy_meV_per_magnetic_atom": 0}]}, "structure": {"cell": {"a": 16.898, "b": 4.553, "c": 8.161, "beta": 111.52}, "sites": [["K", "4i", 0.1383, 0, 0.5757], ["Au", "4i", 0.3659, 0, 0.7674], ["Pa", "2a", 0, 0, 0], ["Te", "4i", 0.2029, 0, 0.1694], ["Te", "4i", 0.4749, 0, 0.2414]], "relaxed_in": "r²SCAN+rVV10", "starting_structure": "a calculated one from the Alexandria database"}, "ground_state": {"method": "r²SCAN+rVV10", "program": "dft", "energy_above_hull_meV_per_atom": 16}, "notes_on_the_results": {"notes": ["By their coarse meshes of k-points, the list's energies can be several meV off.", "Spins are opposed in all of the Pa–Pa pairs at 4.55 Å. The spins form alternating (1 1 −1) layers, 4.0 Å apart.", "This is the lowest state found from seven collinear starts. The list's distances and energies, per Pa, are from rougher runs with fewer k-points, on the structure relaxed from parallel spins. With the full k-points, and relaxed only where that promised a gain, this state lies 4.2 meV per Pa below parallel spins. Relaxing this order promised next to no gain, so its structure is the one to which the parallel start relaxed. The list leaves out further states, from −112 up.", "The list's differences are far larger than the final runs', so its states probably have other fillings of the orbitals, and those differences aren't couplings of the spins.", "The ground state's band edges weren't searched for again with spin–orbit coupling, so its gap with that may be too wide."]}}